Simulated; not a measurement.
{"material": "amorphous SiO₂/largely crystalline HfO₂ with an oxide layer of 50% Al and 50% W", "family": "dipole layers between amorphous silica and largely crystalline hafnia", "design": {"dopant": "Al", "codopant": "W", "share": 50}, "added_cations_1e14_per_cm2": {"Al": 3.63, "W": 3.63}, "method": "Learned potentials made this structure. NEP89 quenched the two films, and PET-MAD relaxed them, and then, with every mass set to 25 u, melted the middle of the stack at 5000 K, held it at 3200 K for 4.5 ps, cooled it to 1400 K in 9 ps and then to 100 K, and relaxed it. r²SCAN at 500 eV (PAW, Γ point, dipole correction) then relaxed it for up to 12 steps, towards 0.12 eV/Å. Atoms tagged 0 stayed where the potentials put them, and those tagged 2 moved as one body. The undoped stacks' and crystalline oxides' values were calculated beforehand in the DFT code, with the same PAW files. A threshold shift is the vacuum step of a blank, which is the same stack with a layer of HfO₂, less this stack's.", "check_against_measurements": "This method missed its check: for six elements, differences between mean shifts were 0.32 V off, where 0.25 was allowed and predicting no change gives 0.44. That supports a large change's direction, and not its size. The other quantities are unchecked. Measured with Al alone, in other stacks: +40 mV for each 10¹⁴/cm² (Suarez-Segovia et al., IEEE Electron Device Letters), and +0.12 V for 0.56 nm of its oxide (Zheng et al., IEEE Transactions on Electron Devices, 2022). No measured shift was compared for W.", "limits": "There is no silicon channel, gate metal or fixed charge, and the layer was put at the interface by hand. The potentials have no explicit long-range electrostatics. PET-MAD's energies favour large dipoles more than r²SCAN's do, so it probably exaggerates differences between layers. The slab's free faces can set its gap. The melt's height is fixed by an assumed volume for each oxide, which the added thickness mostly repeats.", "note": "This is one small glass. Its step scatters from glass to glass by 0.6 to 1.2 V, depending on the layer, so only the mean of many is a prediction. A state's shares are as the DFT code divides it among the atoms, and another division would give other shares.", "zero_of_the_shifts": "The blank only adds HfO₂ to HfO₂, which should shift nothing, yet its vacuum step lies 0.26 ± 0.05 V from that of the stack with no layer, for an unknown cause. So the zero of these shifts is unsure by about that much, and those from the blank were mostly more negative than the measured ones.", "threshold_shift_of_all_cells_V": {"mean": 0.095, "standard_error": 0.073, "cells": 124, "mean_from_the_stack_with_no_layer": 0.362}, "r2SCAN": {"vacuum_step_hafnia_less_silica_eV": -2.273, "slab_gap_eV": 2.769, "highest_filled_state_shares": {"Si": 0.02, "O": 0.96, "Hf": 0.0, "W": 0.01, "Al": 0.01}, "lowest_empty_state_shares": {"Si": 0.0, "O": 0.37, "Hf": 0.04, "W": 0.59, "Al": 0.0}, "threshold_shift_V": 0.579, "largest_force_left_eV_per_angstrom": 0.09, "dopants": {"Al": {"effective_coordination_number": 3.67, "oxygen_bond_angstrom": 1.745, "share_of_its_oxygens_on_Si": 0.38, "share_of_its_oxygens_on_Hf": 0.54}, "W": {"effective_coordination_number": 5.0, "oxygen_bond_angstrom": 1.878, "share_of_its_oxygens_on_Si": 0.16, "share_of_its_oxygens_on_Hf": 0.63}}, "Si_O_Si_bridges": 44, "oxygens_on_one_Si": 8, "O_O_bonds": 0}, "structure_from_the_learned_potentials": {"cell_angstrom": [10.5, 10.5, 29.0], "elements": "Si O O O O O Si O O O O O Si Si O Si O O O Si O O O Si O Si Si Si O O Si Si O Si Si Si O O O Si Si O Si O O Si O O O O O Si O Si O O O O Si O Si O Si O O O O O O O O O O O O O O O Hf Hf O O O O O Hf Hf Hf Hf O O O O O O O Hf O Hf Hf O Hf O Hf Hf O O O O O Hf O O O O O O Hf O O O Hf O O Hf Hf O Hf O O Hf O Hf Hf O Hf O O O O O O Hf Hf O O O O O O O W Al O W O O W O O O Al Al O W O Al O O O", "tags": "11011111001111111000010010000111011000100000100000101010101000101110011111122212122121211121221121222221222111211212211212111112221221221112221111111111111111111111111111", "positions_angstrom": [[0.637, 2.14, 13.508], [8.686, 8.404, 13.544], [5.498, 1.942, 7.604], [3.784, 7.857, 9.782], [1.827, 5.718, 13.131], [2.164, 9.284, 13.715], [2.622, 6.828, 9.284], [4.352, 1.521, 12.299], [8.62, 5.064, 6.504], [3.021, 6.167, 7.81], [2.257, 0.096, 11.413], [9.072, 4.379, 10.875], [5.123, 8.554, 10.376], [9.515, 2.882, 11.269], [3.362, 3.857, 12.066], [5.966, 6.54, 12.445], [6.812, 5.585, 11.431], [2.45, 4.68, 5.601], [6.457, 4.384, 7.833], [3.416, 8.642, 6.065], [3.221, 0.674, 7.244], [8.173, 5.922, 9.06], [1.993, 8.897, 6.861], [6.089, 3.212, 6.782], [5.812, 7.974, 11.714], [8.752, 9.887, 7.126], [2.376, 6.126, 6.295], [6.188, 8.374, 7.616], [5.011, 3.895, 5.778], [3.682, 1.62, 9.706], [1.276, 9.928, 12.561], [3.716, 0.693, 11.047], [9.232, 0.253, 5.827], [8.256, 5.745, 10.663], [9.194, 8.51, 11.987], [0.744, 7.982, 7.388], [3.233, 3.182, 7.597], [9.786, 8.64, 7.299], [1.193, 7.563, 8.926], [7.53, 5.58, 7.62], [8.826, 3.444, 6.405], [0.48, 1.343, 7.444], [0.002, 1.269, 5.884], [3.533, 9.895, 5.035], [2.55, 5.816, 10.556], [3.462, 3.5, 5.997], [7.404, 2.807, 5.934], [4.726, 8.61, 6.998], [8.807, 0.345, 8.445], [3.287, 2.171, 5.09], [6.812, 6.652, 13.871], [3.953, 1.818, 8.146], [2.246, 2.102, 13.714], [2.821, 0.724, 5.638], [0.298, 8.804, 11.917], [9.991, 2.781, 5.478], [8.32, 2.084, 11.998], [9.069, 2.975, 7.947], [2.999, 5.438, 12.09], [6.768, 6.92, 7.198], [9.789, 1.638, 8.504], [0.836, 6.633, 6.457], [3.61, 2.689, 13.122], [7.237, 9.408, 6.952], [4.806, 10.075, 10.732], [10.131, 2.007, 10.023], [0.28, 3.081, 12.256], [3.229, 7.18, 5.384], [1.272, 0.677, 5.123], [8.95, 7.088, 11.248], [7.397, 8.613, 16.101], [6.226, 8.518, 9.207], [0.96, 5.386, 19.11], [9.024, 5.209, 20.164], [6.541, 0.068, 18.049], [10.057, 5.315, 23.916], [2.0, 5.32, 23.955], [7.568, 3.572, 22.147], [2.306, 1.816, 18.722], [0.852, 0.065, 23.536], [6.162, 8.881, 19.964], [10.094, 3.564, 21.959], [2.001, 8.814, 23.955], [9.784, 6.265, 14.439], [4.802, 5.326, 23.897], [10.194, 0.03, 19.913], [3.432, 8.819, 22.421], [10.028, 3.369, 19.706], [2.08, 6.079, 17.454], [3.729, 8.84, 20.315], [4.803, 1.826, 23.899], [9.855, 8.268, 15.887], [10.094, 7.066, 21.959], [4.843, 7.071, 21.939], [0.988, 1.906, 20.207], [3.714, 1.85, 20.347], [8.685, 5.322, 22.443], [6.229, 5.191, 19.782], [8.684, 1.822, 22.443], [0.852, 7.067, 23.538], [7.57, 7.074, 22.148], [6.093, 0.074, 23.531], [4.802, 8.824, 23.895], [2.429, 8.984, 18.748], [0.854, 3.566, 23.538], [2.314, 0.066, 22.137], [4.842, 3.57, 21.943], [3.641, 0.174, 18.464], [2.2, 7.091, 15.538], [0.546, 2.879, 17.949], [6.094, 3.573, 23.53], [2.568, 2.487, 16.379], [4.572, 9.265, 15.352], [7.242, 5.324, 23.96], [9.306, 9.908, 18.047], [2.316, 3.57, 22.141], [10.057, 8.822, 23.915], [7.595, 8.736, 18.518], [3.676, 3.334, 18.321], [2.004, 1.816, 23.955], [8.955, 1.718, 20.248], [6.094, 7.074, 23.528], [3.744, 5.368, 20.316], [7.922, 5.954, 16.276], [4.971, 7.051, 19.776], [6.209, 10.228, 15.65], [0.938, 7.669, 17.995], [3.433, 1.819, 22.423], [7.244, 1.826, 23.965], [7.566, 0.076, 22.149], [4.875, 3.71, 19.908], [7.242, 8.825, 23.961], [3.432, 5.321, 22.423], [5.126, 0.148, 19.807], [2.314, 7.069, 22.136], [8.684, 8.825, 22.442], [8.83, 8.929, 20.291], [7.948, 1.405, 16.454], [10.499, 2.792, 14.817], [4.841, 0.072, 21.942], [10.062, 1.816, 23.912], [10.092, 0.062, 21.956], [10.384, 6.991, 19.769], [7.624, 5.477, 18.31], [4.421, 6.081, 12.626], [8.873, 7.079, 18.457], [0.961, 8.81, 20.18], [8.354, 9.78, 11.468], [4.423, 3.182, 14.488], [6.141, 2.015, 19.479], [10.435, 0.452, 15.72], [6.941, 2.114, 17.672], [1.059, 6.042, 14.628], [0.238, 0.602, 13.095], [8.297, 7.194, 14.973], [2.061, 9.432, 16.557], [8.257, 3.408, 18.287], [0.167, 9.615, 16.714], [1.068, 4.927, 16.079], [3.537, 7.266, 18.3], [6.015, 3.807, 17.285], [0.834, 3.195, 16.246], [7.884, 0.528, 12.553], [6.342, 7.101, 18.23], [4.225, 3.336, 16.343], [5.366, 1.678, 16.523], [2.914, 8.716, 15.16], [3.812, 5.043, 16.439], [6.887, 0.283, 13.933], [1.087, 0.13, 18.369]]}, "structure_after_r2SCAN": {"cell_angstrom": [10.5, 10.5, 29.0], "elements": "Si O O O O O Si O O O O O Si Si O Si O O O Si O O O Si O Si Si Si O O Si Si O Si Si Si O O O Si Si O Si O O Si O O O O O Si O Si O O O O Si O Si O Si O O O O O O O O O O O O O O O Hf Hf O O O O O Hf Hf Hf Hf O O O O O O O Hf O Hf Hf O Hf O Hf Hf O O O O O Hf O O O O O O Hf O O O Hf O O Hf Hf O Hf O O Hf O Hf Hf O Hf O O O O O O Hf Hf O O O O O O O W Al O W O O W O O O Al Al O W O Al O O O", "tags": "11011111001111111000010010000111011000100000100000101010101000101110011111122212122121211121221121222221222111211212211212111112221221221112221111111111111111111111111111", "positions_angstrom": [[0.552, 1.94, 13.424], [8.749, 8.252, 13.524], [5.498, 1.942, 7.604], [3.75, 7.876, 9.784], [1.775, 5.433, 12.966], [2.232, 9.036, 13.463], [2.612, 6.833, 9.256], [4.235, 1.34, 12.288], [8.62, 5.064, 6.504], [3.021, 6.167, 7.81], [2.305, -0.16, 11.177], [8.832, 4.191, 10.833], [5.121, 8.517, 10.349], [9.313, 2.721, 11.245], [3.475, 3.754, 11.86], [5.878, 6.45, 12.342], [6.646, 5.538, 11.244], [2.45, 4.68, 5.601], [6.457, 4.384, 7.833], [3.416, 8.642, 6.065], [3.221, 0.674, 7.244], [8.218, 5.907, 9.034], [1.993, 8.897, 6.861], [6.089, 3.212, 6.782], [5.723, 7.934, 11.725], [8.752, 9.887, 7.126], [2.376, 6.126, 6.295], [6.188, 8.374, 7.616], [5.011, 3.895, 5.778], [3.686, 1.602, 9.701], [1.326, 9.71, 12.338], [3.722, 0.576, 10.951], [9.232, 0.253, 5.827], [8.16, 5.621, 10.611], [9.189, 8.321, 11.942], [0.744, 7.982, 7.388], [3.233, 3.182, 7.597], [9.786, 8.64, 7.299], [1.184, 7.566, 8.926], [7.53, 5.58, 7.62], [8.826, 3.444, 6.405], [0.48, 1.343, 7.444], [0.002, 1.269, 5.884], [3.533, 9.895, 5.035], [2.557, 5.762, 10.466], [3.462, 3.5, 5.997], [7.404, 2.807, 5.934], [4.726, 8.61, 6.998], [8.807, 0.345, 8.445], [3.287, 2.171, 5.09], [6.785, 6.48, 13.718], [3.953, 1.818, 8.146], [2.139, 2.24, 13.559], [2.821, 0.724, 5.638], [0.278, 8.616, 11.761], [9.991, 2.781, 5.478], [8.096, 1.832, 11.814], [9.069, 2.975, 7.947], [2.995, 5.304, 11.96], [6.768, 6.92, 7.198], [9.789, 1.638, 8.504], [0.836, 6.633, 6.457], [3.57, 2.622, 12.977], [7.237, 9.408, 6.952], [4.932, 10.077, 10.648], [10.121, 1.962, 10.038], [-0.068, 2.976, 12.375], [3.229, 7.18, 5.384], [1.272, 0.677, 5.123], [8.916, 6.858, 11.313], [7.38, 8.354, 15.96], [6.241, 8.43, 9.21], [0.945, 5.137, 18.895], [9.027, 4.92, 19.96], [6.501, -0.216, 17.836], [10.055, 5.028, 23.684], [1.998, 5.034, 23.724], [7.566, 3.286, 21.916], [2.291, 1.529, 18.515], [0.85, -0.222, 23.304], [6.144, 8.589, 19.735], [10.093, 3.278, 21.727], [1.999, 8.528, 23.724], [9.712, 5.948, 14.194], [4.8, 5.04, 23.665], [10.178, -0.251, 19.672], [3.431, 8.533, 22.189], [10.014, 3.09, 19.496], [2.045, 5.82, 17.242], [3.713, 8.573, 20.078], [4.801, 1.539, 23.667], [9.83, 7.735, 15.866], [10.092, 6.78, 21.728], [4.841, 6.785, 21.707], [0.976, 1.599, 20.003], [3.709, 1.556, 20.12], [8.683, 5.036, 22.212], [6.218, 4.923, 19.586], [8.683, 1.536, 22.211], [0.851, 6.781, 23.306], [7.568, 6.788, 21.916], [6.091, -0.212, 23.299], [4.8, 8.537, 23.663], [2.405, 8.726, 18.512], [0.852, 3.28, 23.306], [2.312, -0.22, 21.906], [4.84, 3.283, 21.711], [3.626, -0.106, 18.223], [2.13, 6.831, 15.33], [0.574, 2.643, 17.781], [6.093, 3.287, 23.298], [2.587, 2.22, 16.183], [4.526, 8.945, 15.235], [7.24, 5.038, 23.728], [9.271, 9.628, 17.826], [2.315, 3.283, 21.909], [10.056, 8.536, 23.683], [7.562, 8.44, 18.276], [3.646, 3.067, 18.132], [2.002, 1.529, 23.723], [8.938, 1.432, 20.016], [6.093, 6.788, 23.296], [3.73, 5.082, 20.08], [7.881, 5.643, 16.083], [4.947, 6.771, 19.538], [6.146, 9.935, 15.479], [0.916, 7.416, 17.805], [3.432, 1.532, 22.192], [7.243, 1.539, 23.734], [7.564, -0.211, 21.917], [4.879, 3.439, 19.685], [7.24, 8.539, 23.729], [3.431, 5.035, 22.191], [5.1, -0.148, 19.579], [2.312, 6.783, 21.904], [8.682, 8.538, 22.21], [8.831, 8.632, 20.066], [7.926, 1.113, 16.259], [10.433, 2.244, 14.862], [4.839, -0.214, 21.71], [10.06, 1.53, 23.68], [10.091, -0.224, 21.724], [10.356, 6.734, 19.554], [7.599, 5.187, 18.092], [4.343, 6.007, 12.587], [8.833, 6.785, 18.266], [0.962, 8.571, 19.966], [8.295, 9.525, 11.371], [4.423, 3.054, 14.333], [6.138, 1.724, 19.272], [10.103, -0.218, 15.253], [6.923, 1.825, 17.47], [0.986, 5.773, 14.433], [0.384, 0.437, 12.86], [8.285, 6.911, 14.813], [1.971, 9.186, 16.283], [8.237, 3.129, 18.067], [0.082, 9.24, 16.479], [1.029, 4.647, 15.854], [3.502, 7.006, 18.073], [5.986, 3.555, 17.125], [0.868, 2.927, 16.087], [7.636, 0.277, 12.322], [6.305, 6.806, 18.003], [4.223, 3.121, 16.18], [5.357, 1.428, 16.318], [2.876, 8.436, 14.937], [3.782, 4.821, 16.279], [6.727, 0.005, 13.745], [1.042, -0.127, 18.098]]}, "run_times": ["melt and quench of 2 cells with the learned potential PET-MAD, 64 runs (170 atoms): 2,884 to 5,459 s each on 4 vCPUs (AMD EPYC).", "r²SCAN relaxation, 127 runs (170 atoms): 126 to 1,342 s each on 16 vCPUs (AMD EPYC, Intel Xeon).", "HSE06 single point, 4 runs (170 atoms): 478 to 1,537 s each on 16 vCPUs (AMD EPYC, Intel Xeon)."]}